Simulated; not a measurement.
{"film": "NiAl", "face": "NiAl(110)", "precursor": "Ni(acac)2", "co_reactants": ["AlH3(N(CH3)3)"], "abbreviations": {"Hacac": "acetylacetone (enol), C5H8O2", "acac": "acetylacetonate, C5H7O2"}, "about": "A calculated cycle of thermal atomic layer deposition (ALD), in growth on one face of the film itself, so it says nothing of nucleation on another material. Its values are calculated, and use a measurement only where they say so. The precursor and the process may never have been tried, and volatility wasn't calculated. * marks an adsorbed species, (g) a gas and (s) a solid. Formulas show which atoms are joined, and no multiple bonds.", "caveat": "In rev-vdW-DF2's tests of this slab with Cl, CO and an adatom, a finer k-mesh than the energies' moved an energy of adsorption by up to 0.02 eV (1.2%), a wider cell (where the site was the same) by 0.01 eV (1.1%), and more held layers by 0.04 eV (2.9%), where the percentages are of those energies' mean size.", "series": ["Thermal ALD on NiAl(110) with AlH3(N(CH3)3), in which the metal's precursor changes", "Thermal ALD on NiAl(110) from Ni(acac)2, in which the co-reactant changes", "Thermal ALD from Ni(acac)2 and AlH3(N(CH3)3), in which the film or its face changes"], "conditions": "Ni(acac)2 at 10 Pa for 2 s, then AlH3(N(CH3)3) at 100 Pa for 10 s, each followed by 5 s in vacuum.", "method": {"slab": "The slab was cut from the crystal at rev-vdW-DF2's lattice (a = 2.881 Å), and is 6.2 Å thick, with its lowest 50% of atoms held and Al and Ni outermost. In rev-vdW-DF2 it had the lowest surface energy of 8 endings of 5 low-index faces that aren't polar, each in its smallest cell, at chemical potentials midway between those of the film's equilibria with its two neighbouring solids.", "dft": "Plane-wave PAW DFT in our DFT code. Each adsorbed fragment and each step was calculated alone on a slab about 11 to 14 Å wide. Learned potentials proposed poses and paths, and rev-vdW-DF2 gave the structures and the adsorbates' harmonic vibrations. r²SCAN+rVV10, optB88-vdW and RPBE are single points on those. optB88-vdW is close kin to rev-vdW-DF2, so their agreement shows little. RPBE has no dispersion, and can leave a molecule unbound on those structures, which acts as a false barrier to its landing, so its kinetics means little for bulky precursors.", "network": "The steps were listed by rule: the loss of each ligand, the scissions of small fragments, chosen transfers of H and of ligands, and the ways to volatile products. A step outside that list may be faster. A metal complex or silane that any of our cycles doses is taken only in the pose in which it lands, even where a step makes it on the face. Some have a form that is lower by 0.2 to about 2 eV, so such a step can be far too slow. A larger ligand breaks down only by the one or two routes that a rough search with the learned potential PET-MAD found easiest, and takes H in one order. That choice matters: for one Ru precursor, adding other cycles' carbon fragments cut the growth 7 to 600 times, and the precursor's own deposition thousands of times. The co-reactant by itself runs on all this cycle's steps, which depend on the precursor's ligands, so its own deposit, and whether growth counts as self-limited, can differ greatly between cycles on one face.", "rates": "Harmonic transition-state theory, on the adsorbates' own modes less a saddle's lowest, with those under 50 cm⁻¹ raised to that, and ideal gases with their full entropy. There's no tunnelling, and equivalent paths count once. Diffusion and a molecule's landing in its adsorbed state are assumed to have no barrier. An atom joins or leaves a solid, with no barrier, as a bare adatom. On a flat face a lone one usually lies well above the solid, so the last ligand may leave more easily at a real step or island. A metal atom can also do so with one of the face's O, as at a kink, and in a further run with one halogen. Either can give etching, which may or may not be real. Where DFT's layers of a compound film's own elements, or of Al or Zn, gather into islands, atoms also pass straight between those and the solids, which can speed etching as well as growth, though a step's values are a lone adatom's. Other atoms first have to leave theirs.", "simulation": "Our own mean-field rate equations, with 15 sites a nm² and nothing fitted to measurements, ran from the clean face for up to 100 cycles. Residues can go on building up for thousands, so even a growth that isn't marked as still changing may later fall, or stop. By-products never return, one with a metal, Si or B but no C or H leaves no faster than its vapour pressure in that functional allows (where it isn't also a reactant, and the calculated solids and 100 Pa of O2 can make it up; RPBE's is often many powers of ten above the others', and can give false etching), and the face keeps its structure. In a cycle, residues stay on top and block the face, and a solid that their chemical potentials favour is only noted. The precursor was also run by itself, on the steps that all its cycles on this face share, and once more with its metal's carbides, nitrides, oxides and phosphides free to grow and one atomic layer of the film within reach. Any carbon of its own can also become graphite, with no barrier, in a third such run, and in no other. In those three its own O, and its N except on a nitride, are crowded as its other fragments are. No other solid has a surface of its own, so the model can miss the growth of an oxide that ends a real window. The cycles ended sooner only where they repeated exactly, or were very slow to integrate. Any others are marked as still changing if their deposit varied by over 5% plus 0.005 atoms a nm² in the last 30, unless they swing. A swing's mean can depend on the time steps. The metal and each calculated compound of the film's two elements can grow, with no barrier to nucleation or to mixing, though a bare metal atom reaches a compound only through its pure solid, and one atomic layer of the earlier film can react in each cycle, or in the whole of a reactant's run by itself. Many windows rest on that depth. Bare foreign adatoms that are under 1e-20 a site name no solid, unless the face also holds islands of them, or bare carbon chains.", "crowding": "A fragment's binding weakens as in DFT's layers of it, or of one with the same two or more atoms other than H, and steeply beyond the densest, which a small cell can make too sharp for a large ligand. Any other, and NH3, is raised by the layer's spreading pressure times its van der Waals footprint, and if it's volatile by at most its binding. Any attraction in DFT's layers is left out, unless single atoms gather into islands. A gas with a calculated vapour pressure counts as volatile above 1e-4 Pa, a sharp switch that can itself start or stop the growth. Only this cycle's own layers lend their curves, so another cycle on this face may crowd the same fragment differently. A molecule that may lie on top of the layer takes almost no room, so one that evaporates slowly can pile up past a layer. A metal complex's saddle is raised as its reactants are, and any other by the mean of its two sides. There are no hydrogen bonds between unlike species, so NH3 and H2O are hindered too much. In 5678 of our rev-vdW-DF2 calculations of a fragment or a saddle in a layer of another, made after this rule was chosen, the mean rise was 0.52 eV, and 0.80 eV by this rule, whose mean error was 0.50 eV (77% of the rises' mean size). 40% of those layers were of O, CO, Cl or F, and 75% on pure metals. A full layer can jam, since a step's products need their whole size in it, which can give a false lack of growth. Growth can be very sensitive to those sizes: making one residue 7% smaller cut one cycle's a hundredfold, and giving fragments that differ only in H their own sizes, in place of one, moved some onsets by over 200 K, in several functionals alike. The model also assumes that H crowds only H, that bare metal atoms crowd only each other, that a co-reactant's own O, N, halogen, Si, B, Al or Zn species crowd only each other (but for O beside a halide or oxide precursor), and that all the rest crowd each other. In DFT's layers those groups do crowd each other. The assumption stands in for a real layer's defects and for reactions on top of it, so the groups' amounts can add up to more than a real face holds. One further run has a single group. Where a layer was calculated in two cells, and its lone fragment binds more strongly in the wider one than in the narrower, that gain is left out, as is any smaller repulsion. Once off its Al, the alane's amine is crowded with the precursor's residues, on its own layer's curve, but is raised by at most its binding."}, "checks_against_measurements": ["This model missed our pass mark against published processes (70% of each outcome right, and temperatures within 50 K, better than guessing their median and 75% in order). So did an earlier version, whose cases guided its changes. It ran at its own doses, on flat faces, and is fitted to no case, but wasn't built blind to any. Growth counted, self-limited or not, at any temperature that the paper tried, unless one foreign solid stayed favoured. The figures are rev-vdW-DF2's. Its new cases are too few for a pass. Of 6 processes that grew the metal, it grew it in 3, but all of those are just old cases with one more dose. In 6 that grew an oxide or a nitride, it grew no metal, but nothing else either. For 7 precursors, its temperatures of decomposition were a mean 219 K from the published ones (42% of the absolute temperature; +162 K with its sign), or 120 K (23%; +40 K) if their carbon can become graphite, against 85 K for guessing their median. Many of the published ones are only upper bounds, and one is disputed. On the old cases, which are no test of the changes, it grew the metal in 19 of the 24 that did (RPBE in 4, and rev-vdW-DF2 in 2 if every adsorbate crowds every other), and wrongly in 3 of the 11 that didn't. It was off by 78 K (16%; +58 K) in 18 lowest reported temperatures of growth, against 47 K for guessing, and by 267 K (50%; +255 K) in 8 of decomposition, or 126 K (24%; +37 K) with graphite, against 86 K. Temperatures outside 50 to 650 °C count as those ends, and without graphite 9 of the 15 precursors didn't decompose below 650 °C. Most of the processes that grew the metal burn the ligands of Ru, Rh or Ir, and none confirms the model's growth from a chloride, or of a silicide or an aluminide.", "Against the tabulated enthalpies of 26 whole reactions of 12 precursors (halides, carbonyls and RuO₄), for each molecule of precursor, the mean absolute error was 1.57 eV (47% of the mean size) in rev-vdW-DF2, 1.59 (47%) in r²SCAN+rVV10, 1.94 (57%) in optB88-vdW and 1.76 (52%) in RPBE. Every one was too far uphill in every method, so the methods' spread doesn't show this error. VASP repeated three of them in all but RPBE, and was a further 0.05 to 0.36 eV uphill (2% to 13% of the error). In rev-vdW-DF2, 93 differences between them of over 0.3 eV (5.1 on average) were 15% off, and 95% had the right sign. So rev-vdW-DF2 missed our pass mark (0.5 eV and 15%). For 3 that burn two precursors' ligands, the mean absolute error was 5.53 eV (8.9% of the mean size) in rev-vdW-DF2, 4.46 (7.1%) in r²SCAN+rVV10, 5.67 (9.1%) in optB88-vdW and 4.88 (7.8%) in RPBE. So rev-vdW-DF2 missed our pass mark (the same).", "Against 15 barriers of small molecules on Ru, Rh, Ir and NiAl, derived from measurements (three are those of functionals that match molecular beams, one of them RPBE), the mean absolute error was 0.41 eV (46% of the mean size) in rev-vdW-DF2, 0.50 (55%) in r²SCAN+rVV10, 0.35 (39%) in optB88-vdW and 0.16 (18%) in RPBE. On average rev-vdW-DF2 put the 7 from the gas 0.56 eV (77%) too low, the 5 splittings on the surface 0.29 eV (31%) too low and the 3 recombinations 0.28 eV (22%) too high. In rev-vdW-DF2, 29 differences between them of over 0.2 eV (0.87 on average) were 58% off, and 86% had the right sign. So rev-vdW-DF2 missed our pass mark (0.2 eV and 25%, with differences under 50% off and 85% right in sign). RPBE met it. Trends between faces are barely tested. No measured case had a halogen, a precursor or a large ligand, or was on Mo or a silicide.", "Against 9 binding energies of H, O and small molecules on Ru, Rh and Ir, derived from measurements, the mean absolute error was 0.33 eV (29% of the mean size) in rev-vdW-DF2, 0.49 (43%) in r²SCAN+rVV10, 0.33 (29%) in optB88-vdW and 0.29 (25%) in RPBE. In rev-vdW-DF2, all of them were too strong. RPBE's error is mostly that of NH₃ and two alkanes, which it binds too weakly or not at all. In rev-vdW-DF2, 7 differences between them of over 0.2 eV (0.61 on average) were 25% off, and 100% had the right sign. So rev-vdW-DF2 missed our pass mark (0.2 eV and 25%, with differences under 50% off and 85% right in sign). Trends between faces are barely tested. No measured case had a halogen, a precursor or a large ligand, or was on Mo or a compound."], "this_network": {"fragments": 95, "steps": {"with a saddle": 140, "with no saddle on their lowest proposed path": 3, "with an estimated top": 2, "dropped, since a fragment of theirs falls apart by itself": 1}, "layers": 20}, "how_steps_are_given": "Each functional's list is the reaction energy and the barrier (electronic, in eV), and log10 of the rate constant per second at 200, 300 and 400 °C. All are for the bare face, and count from reactants that lie apart, so crowding changes them. A rate is the constant times each reactant's coverage, and a landing's is for one site at its dose's pressure. The bonds and the prefactor are rev-vdW-DF2's, and the prefactor goes with the electronic barrier at 300 °C. The lists of fastest steps rank only scissions, chosen transfers and desorption, and not additions or most other reverse steps, which may be faster.", "cycle": {"simulation": "rev-vdW-DF2's at 125 °C", "outcome": "the cycles deposit an excess of the co-reactant's metal, off the film's composition, with solid Al2O3 favoured; the co-reactant by itself, from the clean face, goes on depositing its own metal", "its mean cycle's balance for each Ni atom, to two figures, without traces but with side reactions, which an endless supply of gas can make huge": "Ni(acac)2(g) + 1.1e+07 AlH3(N(CH3)3)(g) → 0.026 Ni2Al3(s) + 0.94 NiAl3(s) + 1.1e+07 Al(s) + 2 AlH2(acac)(g) + 1.1e+07 N(CH3)3(g) + 1.6e+07 H2(g)", "route": "One closed route along that cycle's net flows, for one unit of NiAl3. Others run beside it, so its net reaction needn't be the balance.", "net": {"reaction": "Ni(acac)2(g) + 5 AlH3(N(CH3)3)(g) → NiAl3(s) + 2 AlH2(acac)(g) + 5 N(CH3)3(g) + 11/2 H2(g)", "electronic energy, and free energy at 200, 300 and 400 °C with each gas at 1 bar, in eV": {"rev-vdW-DF2": [-4.25, -8.47, -9.27, -10.08], "r²SCAN+rVV10": [-4.03, -8.24, -9.05, -9.86], "optB88-vdW": [-3.6, -7.81, -8.62, -9.43], "RPBE": [-5.11, -9.32, -10.12, -10.94]}, "agreement": "The functionals agree on the sign at 300 °C, where they differ by up to 1.50 eV, or 16% of its mean size.", "by_other_methods": {"about": "Enthalpy at 298 K, partly from measurement. The gases and the solid's free atoms are in each method, in Gaussians, with rev-vdW-DF2's vibrations. The atoms condense by their elements' measured enthalpies of sublimation (CRC Handbook, 2000), and a compound forms from its elements in rev-vdW-DF2. It has no spin–orbit coupling, whose lowering of a heavy atom would put deposition further downhill. No rate or simulation uses it. Against the tabulated enthalpies of 12 reductions of gaseous halides and oxides by H₂, the mean absolute error was 0.46 eV (20% of the mean size) in ωB97M-V, 0.55 (23%) in ωB97M(2) and 0.35 (15%) in CCSD(T). So ωB97M-V missed our pass mark (0.5 eV and 15%). On the 26 reactions by which the slabs' methods were checked, the mean absolute error was 0.72 eV (21% of the mean size) in ωB97M-V, 0.85 (25%) in ωB97M(2) and 0.32 (9.4%) in CCSD(T). On the 3 that burn ligands, the mean absolute error was 1.68 eV (2.7% of the mean size) in ωB97M-V, 1.68 (2.7%) in ωB97M(2) and 0.32 (2.1%) in CCSD(T) (on the 1 that gave a value). No scored case had Rh or Ir. The double hybrid ωB97M(2) can break down on Ni and Co complexes: it gives 4.0 eV for Ni(CO)4 → Ni + 4 CO, over twice CCSD(T)'s 1.9. No scored case had Co.", "enthalpy_at_25_°C_eV": {"CCSD(T)": -3.76, "ωB97M-V": -4.07, "ωB97M(2)": -3.3}}}, "doses": [{"dose": "Ni(acac)2", "sum": "2 Al(s) + Ni(acac)2(g) + 3 Al* → NiAl3(s) + 2 Al(acac)*", "steps": [{"step": "Ni(acac)2(g) → Ni(acac)2*", "rev-vdW-DF2": [-1.77, 0.0, 3.7, 3.7, 3.6], "r²SCAN+rVV10": [-2.35, 0.0, 3.7, 3.7, 3.6], "optB88-vdW": [-2.03, 0.0, 3.7, 3.7, 3.6], "RPBE": [0.06, 0.06, -2.0, -1.8, -1.6]}, {"step": "Ni(acac)2* → Ni(acac)* + acac*", "note": "Its lowest proposed path had no saddle. Any further barrier is the height of a pose on that path over the lowest one.", "rev-vdW-DF2": [-0.66, 0.27, 10.7, 11.3, 11.7], "r²SCAN+rVV10": [-0.26, 0.33, 10.1, 10.8, 11.2], "optB88-vdW": [-0.64, 0.24, 11.0, 11.5, 11.9], "RPBE": [-0.87, 0.38, 9.5, 10.3, 10.8], "log10_prefactor": 13.6}, {"step": "Ni(acac)* → Ni* + acac*", "rev-vdW-DF2": [0.27, 6.1, 7.3, 8.2], "r²SCAN+rVV10": [0.62, 1.03, 2.3, 4.2, 5.5], "optB88-vdW": [0.2, 0.6, 6.9, 7.9, 8.7], "RPBE": [0.46, 0.93, 3.3, 5.0, 6.2], "bonds_at_the_saddle": "Ni–O 2.27 Å", "log10_prefactor": 13.2}, {"step": "Al(s) → Al*", "times": "2", "reaction_energy_eV": {"rev-vdW-DF2": 0.18, "r²SCAN+rVV10": 0.28, "optB88-vdW": 0.12, "RPBE": 0.33}}, {"step": "Ni* → Ni(s)", "reaction_energy_eV": {"rev-vdW-DF2": -0.96, "r²SCAN+rVV10": -1.2, "optB88-vdW": -0.92, "RPBE": -0.87}}, {"step": "1/3 Ni(s) + Al* → 1/3 NiAl3(s)", "times": "3", "reaction_energy_eV": {"rev-vdW-DF2": -0.74, "optB88-vdW": -0.7, "RPBE": -0.86}}, {"step": "AlH(acac)* → Al(acac)* + H*", "times": "2", "rev-vdW-DF2": [-0.06, 0.13, 12.2, 12.4, 12.5], "r²SCAN+rVV10": [-0.1, 0.12, 12.2, 12.4, 12.5], "optB88-vdW": [-0.01, 0.16, 11.8, 12.1, 12.3], "RPBE": [-0.07, 0.14, 12.0, 12.2, 12.4], "bonds_at_the_saddle": "Al–H 2.53 Å", "log10_prefactor": 13.5}, {"step": "Al* + H* → AlH*", "times": "2", "rev-vdW-DF2": [-0.31, 0.28, 10.4, 10.9, 11.2], "r²SCAN+rVV10": [-0.34, 0.34, 9.8, 10.4, 10.8], "optB88-vdW": [-0.37, 0.26, 10.6, 11.0, 11.4], "RPBE": [-0.43, 0.27, 10.5, 11.0, 11.3], "bonds_at_the_saddle": "Al–H 2.43 Å", "log10_prefactor": 13.3}, {"step": "AlH* + acac* → AlH(acac)*", "times": "2", "rev-vdW-DF2": [-1.14, 0.28, 9.8, 10.3, 10.7], "r²SCAN+rVV10": [-1.31, 0.38, 8.8, 9.5, 9.9], "optB88-vdW": [-1.05, 0.27, 9.9, 10.3, 10.7], "RPBE": [-1.34, 0.42, 8.3, 9.1, 9.6], "bonds_at_the_saddle": "Al–O 2.68 Å", "log10_prefactor": 12.8}]}, {"dose": "AlH3(N(CH3)3)", "sum": "5 AlH3(N(CH3)3)(g) + 2 Al(acac)* → 2 Al(s) + 2 AlH2(acac)(g) + 3 Al* + 5 N(CH3)3(g) + 11/2 H2(g)", "steps": [{"step": "AlH3(N(CH3)3)(g) → AlH3(N(CH3)3)*", "times": "5", "rev-vdW-DF2": [-1.94, 0.0, 4.9, 4.9, 4.9], "r²SCAN+rVV10": [-2.34, 0.0, 4.9, 4.9, 4.9], "optB88-vdW": [-1.83, 0.0, 4.9, 4.9, 4.9], "RPBE": [-1.05, 0.0, 4.9, 4.9, 4.9]}, {"step": "AlH3(N(CH3)3)* → AlH2(N(CH3)3)* + H*", "times": "5", "rev-vdW-DF2": [-0.12, 0.1, 12.4, 12.6, 12.7], "r²SCAN+rVV10": [-0.17, 0.09, 12.5, 12.7, 12.8], "optB88-vdW": [-0.08, 0.12, 12.2, 12.4, 12.5], "RPBE": [-0.11, 0.1, 12.4, 12.5, 12.6], "bonds_at_the_saddle": "Al–H 2.33 Å", "log10_prefactor": 13.4}, {"step": "AlH2(N(CH3)3)* → AlH(N(CH3)3)* + H*", "times": "5", "rev-vdW-DF2": [-0.03, 0.16, 11.9, 12.1, 12.3], "r²SCAN+rVV10": [-0.09, 0.15, 12.0, 12.3, 12.4], "optB88-vdW": [0.01, 0.19, 11.6, 11.9, 12.1], "RPBE": [-0.03, 0.16, 11.9, 12.2, 12.3], "bonds_at_the_saddle": "Al–H 2.59 Å", "log10_prefactor": 13.5}, {"step": "AlH(N(CH3)3)* → AlH* + N(CH3)3*", "times": "5", "rev-vdW-DF2": [0.06, 0.64, 7.0, 8.1, 8.9], "r²SCAN+rVV10": [0.11, 0.76, 5.7, 7.1, 8.0], "optB88-vdW": [0.04, 0.61, 7.3, 8.4, 9.1], "RPBE": [0.22, 0.49, 8.6, 9.4, 10.0], "bonds_at_the_saddle": "Al–N 3.53 Å", "log10_prefactor": 13.7}, {"step": "N(CH3)3* → N(CH3)3(g)", "times": "5", "rev-vdW-DF2": [1.01, 1.01, 7.0, 8.6, 9.8], "r²SCAN+rVV10": [1.1, 1.1, 6.0, 7.8, 9.0], "optB88-vdW": [1.09, 1.09, 6.1, 7.9, 9.1], "RPBE": [0.15, 0.15, 13.0, 13.1, 13.1], "log10_prefactor": 17.5}, {"step": "AlH* → Al* + H*", "times": "5", "rev-vdW-DF2": [0.31, 0.59, 7.1, 8.2, 8.9], "r²SCAN+rVV10": [0.34, 0.68, 6.2, 7.4, 8.2], "optB88-vdW": [0.37, 0.63, 6.7, 7.8, 8.6], "RPBE": [0.43, 0.7, 5.9, 7.2, 8.1], "bonds_at_the_saddle": "Al–H 2.43 Å", "log10_prefactor": 13.3}, {"step": "Al(acac)* + H* → AlH(acac)*", "times": "2", "rev-vdW-DF2": [0.06, 0.18, 11.1, 11.5, 11.7], "r²SCAN+rVV10": [0.1, 0.22, 10.7, 11.1, 11.4], "optB88-vdW": [0.01, 0.17, 11.3, 11.6, 11.9], "RPBE": [0.07, 0.21, 10.8, 11.2, 11.5], "bonds_at_the_saddle": "Al–H 2.53 Å", "log10_prefactor": 13.1}, {"step": "AlH(acac)* + H* → AlH2(acac)*", "times": "2", "rev-vdW-DF2": [0.16, 0.2, 11.1, 11.5, 11.8], "r²SCAN+rVV10": [0.19, 0.23, 10.7, 11.2, 11.5], "optB88-vdW": [0.14, 0.18, 11.2, 11.6, 11.9], "RPBE": [0.11, 0.21, 11.2, 11.6, 11.8], "bonds_at_the_saddle": "Al–H 2.29 Å", "log10_prefactor": 13.2}, {"step": "AlH2(acac)* → AlH2(acac)(g)", "times": "2", "rev-vdW-DF2": [1.94, 1.94, -2.1, 1.4, 3.8], "r²SCAN+rVV10": [2.39, 2.39, -6.9, -2.6, 0.4], "optB88-vdW": [1.84, 1.84, -1.1, 2.2, 4.5], "RPBE": [1.05, 1.05, 7.4, 9.2, 10.4], "log10_prefactor": 18.4}, {"step": "2 H* → H2*", "times": "11/2", "note": "Its top is the highest of several saddles.", "rev-vdW-DF2": [0.57, 0.78, 5.4, 6.9, 7.9], "r²SCAN+rVV10": [0.86, 0.87, 4.4, 6.1, 7.3], "optB88-vdW": [0.44, 0.78, 5.5, 7.0, 8.0], "RPBE": [0.36, 0.74, 5.8, 7.3, 8.3], "bonds_at_the_saddle": "H–H 1.26 Å", "log10_prefactor": 13.8}, {"step": "H2* → H2(g)", "times": "11/2", "rev-vdW-DF2": [0.04, 0.04, 11.8, 11.7, 11.6], "r²SCAN+rVV10": [0.04, 0.04, 11.8, 11.7, 11.6], "optB88-vdW": [0.05, 0.05, 11.6, 11.6, 11.5], "RPBE": [-0.01, 0.0, 12.3, 12.1, 11.9], "log10_prefactor": 12.0}, {"step": "Al* → Al(s)", "times": "2", "reaction_energy_eV": {"rev-vdW-DF2": -0.18, "r²SCAN+rVV10": -0.28, "optB88-vdW": -0.12, "RPBE": -0.33}}]}]}, "competing_reactions": {"fastest_steps_of_each_reactant_and_ligand": {"Ni(acac)2*": [{"step": "Ni(acac)2* → Ni(acac)* + acac*", "values": "as above"}, {"step": "Ni(acac)2* + H* → Ni(acac)* + Hacac*", "note": "Its top isn't a converged saddle, but is held where a learned potential's was.", "rev-vdW-DF2": [0.13, 0.79, 2.8, 4.5, 5.7], "r²SCAN+rVV10": [0.53, 1.47, -4.4, -1.4, 0.6], "optB88-vdW": [0.3, 0.83, 2.4, 4.1, 5.4], "RPBE": [0.54, 1.06, -0.1, 2.1, 3.6], "log10_prefactor": 11.5}, {"step": "Ni(acac)2* → Ni(acac)2(g)", "rev-vdW-DF2": [1.77, 1.77, -0.8, 2.4, 4.6], "r²SCAN+rVV10": [2.35, 2.35, -6.9, -2.7, 0.3], "optB88-vdW": [2.03, 2.03, -3.6, 0.1, 2.6], "RPBE": [-0.06, 0.0, 13.0, 13.1, 13.1], "log10_prefactor": 17.9}], "AlH3(N(CH3)3)*": [{"step": "AlH3(N(CH3)3)* → AlH2(N(CH3)3)* + H*", "values": "as above"}, {"step": "AlH3(N(CH3)3)* → AlH3* + N(CH3)3*", "note": "Its top isn't a converged saddle, but is held where a learned potential's was.", "rev-vdW-DF2": [0.21, 6.3, 7.8, 8.8], "r²SCAN+rVV10": [0.3, 0.92, 5.3, 7.0, 8.1], "optB88-vdW": [0.16, 6.3, 7.8, 8.8], "RPBE": [0.38, 0.64, 8.3, 9.4, 10.2], "log10_prefactor": 15.0}, {"step": "AlH3(N(CH3)3)* → AlH3(N(CH3)3)(g)", "rev-vdW-DF2": [1.94, 1.94, -2.9, 0.6, 3.0], "r²SCAN+rVV10": [2.34, 2.34, -7.1, -2.9, 0.0], "optB88-vdW": [1.83, 1.83, -1.7, 1.6, 3.8], "RPBE": [1.05, 1.05, 6.6, 8.4, 9.6], "log10_prefactor": 17.7}], "acac*": [{"step": "acac* → CH3C(O)CC(CH3)O* + H*", "rev-vdW-DF2": [-0.05, 0.6, 7.0, 7.9, 8.5], "r²SCAN+rVV10": [-0.19, 0.53, 7.8, 8.5, 9.1], "optB88-vdW": [0.07, 0.75, 5.4, 6.6, 7.4], "RPBE": [0.21, 0.84, 4.4, 5.8, 6.7], "bonds_at_the_saddle": "C–H 1.59 Å", "log10_prefactor": 13.2}, {"step": "acac* → CH3CCHC(CH3)O* + O*", "rev-vdW-DF2": [-0.13, 0.59, 5.8, 6.7, 7.4], "r²SCAN+rVV10": [-0.24, 0.52, 6.5, 7.3, 7.9], "optB88-vdW": [-0.11, 0.58, 5.9, 6.9, 7.5], "RPBE": [0.7, 1.25, -1.3, 0.9, 2.5], "bonds_at_the_saddle": "C–O 2.04 Å", "log10_prefactor": 11.9}], "N(CH3)3*": [{"step": "N(CH3)3* → N(CH3)3(g)", "values": "as above"}, {"step": "N(CH3)3* → CH3N(CH2)CH3* + H*", "rev-vdW-DF2": [0.48, 1.29, 0.3, 2.4, 3.9], "r²SCAN+rVV10": [0.32, 1.23, 0.9, 2.9, 4.4], "optB88-vdW": [0.58, 1.41, -1.0, 1.4, 3.0], "RPBE": [0.74, 1.51, -2.1, 0.5, 2.3], "bonds_at_the_saddle": "C–H 1.55 Å", "log10_prefactor": 13.7}]}, "the_precursor_alone": {"about": "One dose and purge of the precursor on the clean face at 400 °C, in rev-vdW-DF2's simulation.", "gases_given_off_less_taken_up_per_nm2": {"H2(g)": 4.3, "CH3CCH(g)": 1.5, "Ni(acac)2(g)": -1.4, "CH3CCC(CH3)O(g)": 0.63, "C2H2(g)": 0.22}, "left_on_each_nm2": {"O*": 5.0, "C2*": 1.3}, "one_of_its_routes": "3/2 NiAl(s) + Ni(acac)2(g) → 1/2 Ni5Al3(s) + 2 CH3CCC(CH3)O(g) + H2(g) + 2 O*", "steps": [{"step": "Ni(acac)2(g) → Ni(acac)2*", "values": "as above"}, {"step": "Ni(acac)2* → Ni(acac)* + acac*", "values": "as above"}, {"step": "Ni(acac)* → Ni* + acac*", "values": "as above"}, {"step": "acac* → CH3C(O)CC(CH3)O* + H*", "times": "2", "values": "as above"}, {"step": "CH3C(O)CC(CH3)O* → CH3CCC(CH3)O* + O*", "times": "2", "rev-vdW-DF2": [-0.26, 0.65, 6.2, 7.3, 8.1], "r²SCAN+rVV10": [-0.39, 0.66, 6.2, 7.3, 8.1], "optB88-vdW": [-0.27, 0.68, 6.0, 7.1, 7.9], "RPBE": [0.07, 0.99, 2.7, 4.4, 5.6], "bonds_at_the_saddle": "C–O 1.81 Å", "log10_prefactor": 13.1}, {"step": "CH3CCC(CH3)O* → CH3CCC(CH3)O(g)", "times": "2", "rev-vdW-DF2": [2.66, 2.66, -8.1, -3.3, 0.1], "r²SCAN+rVV10": [2.99, 2.99, -11.6, -6.1, -2.3], "optB88-vdW": [2.63, 2.63, -7.7, -3.0, 0.4], "RPBE": [1.26, 1.26, 6.9, 9.1, 10.7], "log10_prefactor": 20.2}, {"step": "2 H* → H2*", "values": "as above"}, {"step": "H2* → H2(g)", "values": "as above"}, {"step": "Ni* → Ni(s)", "values": "as above"}, {"step": "5/2 NiAl(s) → 1/2 Ni5Al3(s) + Al*", "times": "3/5", "reaction_energy_eV": {"rev-vdW-DF2": 1.19, "r²SCAN+rVV10": 1.42, "optB88-vdW": 1.12, "RPBE": 1.33}}, {"step": "2/3 Ni(s) + Al* → 1/3 Ni2Al3(s)", "times": "3/2", "reaction_energy_eV": {"rev-vdW-DF2": -1.22, "r²SCAN+rVV10": -1.33, "optB88-vdW": -1.2, "RPBE": -1.33}}, {"step": "5/9 Ni2Al3(s) → 2/9 Ni5Al3(s) + Al*", "times": "9/10", "reaction_energy_eV": {"rev-vdW-DF2": 0.91, "r²SCAN+rVV10": 1.05, "optB88-vdW": 0.9, "RPBE": 1.02}}]}, "by_thermodynamics": {"about": "Each reactant's most favourable overall reaction by itself or with the film, whatever its rate, among the calculated solids and this network's gases, by rev-vdW-DF2's free energy at 300 °C.", "Ni(acac)2": {"reaction": "49/6 NiAl(s) + Ni(acac)2(g) → 11/6 Ni5Al3(s) + 4/3 Al2O3(s) + 13/2 C(s) + 7/2 CH4(g)", "electronic energy, and free energy at 200, 300 and 400 °C with each gas at 1 bar, in eV": {"rev-vdW-DF2": [-14.04, -14.95, -15.09, -15.22], "r²SCAN+rVV10": [-14.56, -15.47, -15.61, -15.74], "optB88-vdW": [-14.87, -15.79, -15.92, -16.05], "RPBE": [-11.12, -12.04, -12.17, -12.3]}, "agreement": "The functionals agree on the sign at 300 °C, where they differ by up to 3.75 eV, or 26% of its mean size."}, "AlH3(N(CH3)3)": {"reaction": "AlH3(N(CH3)3)(g) → AlN(s) + 3 CH4(g)", "electronic energy, and free energy at 200, 300 and 400 °C with each gas at 1 bar, in eV": {"rev-vdW-DF2": [-4.87, -5.97, -6.21, -6.44], "r²SCAN+rVV10": [-5.29, -6.39, -6.63, -6.86], "optB88-vdW": [-4.94, -6.04, -6.27, -6.5], "RPBE": [-4.98, -6.09, -6.32, -6.55]}, "agreement": "The functionals agree on the sign at 300 °C, where they differ by up to 0.42 eV, or 7% of its mean size."}}, "decomposition_in_the_gas": {"method": "Single points in Gaussian bases in our DFT code, on PBE0-D3(BJ) structures, for the single steps that a search with the learned potential OrbMol-v2 found likeliest. Saddles have transition-state theory's rates, and bonds that break without one a ceiling, from rejoining at every collision. The rates are for 10 Pa of the vapour in 100 Pa of N2, and are forward ones alone, so less is lost where the products rejoin. Surfaces, chains and routes of several steps aren't counted, and can be far faster. Against 5 measured rates of silanes' and aluminium alkyls' eliminations at high pressure, the rates were off by a mean factor of 18.1 in ωB97M-V, 19.8 in PBE0-D3(BJ) and 86.0 in r²SCAN-D4. As free-energy barriers, in ωB97M-V, 8 differences between them of over 0.2 eV (0.68 on average) were 29% off, and 100% had the right sign. So ωB97M-V missed our pass mark (tenfold, with differences under 50% off and 85% right in sign). No transition metal's rate was checked, nor the slowing at low pressure. These rates aren't in the simulation.", "Ni(acac)2": {"fastest_at_400_°C": "Ni(acac)2 → Ni(acac)(CH3) + CH3C(O)CHCO", "doubts": ["Some of these results are doubtful; see the notes after them."], "log10 of a ceiling on the calculated channels' forward rate per second at 200, 300 and 400 °C": {"ωB97M-V": [-10.2, -6.0, -3.0], "PBE0-D3(BJ)": [-9.4, -5.3, -2.4], "r²SCAN-D4": [-10.0, -4.3, -0.3], "ωB97M(2)": [-12.4, -6.2, -1.9], "CCSD(T)": [-10.5, -4.7, -0.6]}, "notes_on_the_results": {"doubts": ["The fastest channel, Ni(acac)2 → Ni(acac)(CH3) + CH3C(O)CHCO, needs a change of spin, so its real rate may be lower by many powers of ten.", "ωB97M-V's barrier of Ni(acac)2 → Ni(acac)(CH3) + CH3C(O)CHCO is 31 kJ/mol above CCSD(T)'s 192 (both electronic), so the main value is unsure."]}}, "AlH3(N(CH3)3)": {"fastest_at_400_°C": "AlH3(N(CH3)3) → AlH3 + N(CH3)3", "log10 of a ceiling on the calculated channels' forward rate per second at 200, 300 and 400 °C": {"ωB97M-V": [2.3, 4.2, 5.3], "PBE0-D3(BJ)": [2.3, 4.2, 5.3], "r²SCAN-D4": [2.0, 4.1, 5.2], "ωB97M(2)": [2.2, 4.2, 5.3], "CCSD(T)": [2.1, 4.1, 5.3]}}}}, "simulated_growth": {"about": "Simulated every 25 °C. Growth is the metal's atoms a nm² in the last cycle, and counts from 0.15. It's unlimited, as in chemical vapour deposition, if it's over 30 or if a dose of the precursor by itself still deposits over a quarter as much after 200 to 1,900 s of it, on the shared steps, which lack any traps or routes that this cycle's add. That deposit may then still be changing, by tenfold or more. What one reactant deposits otherwise is named at about that share, and etching is a net loss of the metal. Such rates assume an endless supply of gas. Self-limited growth needn't be saturated, since the cycle may clear the residues that stop a reactant by itself. A window is where growth is self-limited, the metal's share of the deposit is within 9 at.% of the film's, the precursor doesn't go on depositing with its residues, and no foreign solid is named. One is named only if it's favoured at the end of every dose (in unlimited growth, of the precursor's), among the elements and the incomplete set of compounds, nearly all binary, that were calculated. The face also has to hold over one atom a nm² of each of its foreign elements, even if only in whole ligands, so a solid may be favoured within a window too. Of several, the one that gains most for each of its atoms is named, though another may be more stable. Where the cycles swing, and no solid passes that test in all of them, one that passes it in over half of them is named. All four functionals put every checked deposition from a halide, a carbonyl or RuO4 too far uphill, by about half of its enthalpy's mean size, so a lack of growth, or etching, may be false even where they agree.", "doubt": "The precursor's carbon has no sink in the model's main runs, so any that stays shuts the face, and limits the growth by assumption. A lack of deposition by the precursor alone, or a window's upper end, is therefore no sign that it's stable. In the other limit, if its carbon can also become graphite with no barrier, which may be too easy, the precursor alone still stops up to 650 °C in rev-vdW-DF2. Other residues, or fragments that don't reach bare C, can still shut the face, so that is no sign of stability either. At 125 °C in rev-vdW-DF2; 400 °C in optB88-vdW the cycles don't settle, but swing, and their mean is given. Such swings need the model's uniform layer, and may not be real. Near or below the simulated amounts of O*, DFT's layers rebuild the face or react, so their saturation is unsure, and a real face may go on reacting.", "rev-vdW-DF2": {"outcomes": {"50 to 100 °C": "the cycles deposit an excess of the co-reactant's metal, with solid Al2O3 favoured; the co-reactant by itself, from the clean face, goes on depositing its own metal", "125 to 150 °C": "the cycles deposit an excess of the co-reactant's metal, off the film's composition, with solid Al2O3 favoured; the co-reactant by itself, from the clean face, goes on depositing its own metal", "175 to 250 °C": "the cycles deposit an excess of the co-reactant's metal, with solid Al2O3 favoured; the co-reactant by itself, from the clean face, goes on depositing its own metal", "275 to 650 °C": "the cycles deposit an excess of the co-reactant's metal, off the film's composition, with solid Al2O3 favoured; the co-reactant by itself, from the clean face, goes on depositing its own metal"}, "°C": [100, 150, 200, 250, 300, 350, 400], "Ni in a cycle": [0.015, 0.54, 0.13, 0.15, 0.4, 0.6, 0.83], "Al in a cycle": [1300000, 12000000, 13000000, 12000000, 12000000, 11000000, 11000000], "Ni from the precursor alone, with no sink for its carbon": [0, 0.018, 0, 0, 0, 0, 0], "Ni from the precursor alone, if its residues can form solids, and its carbon graphite, with no barrier": [0, 0.019, 0, 0, 0, 0, 0], "atoms from AlH3(N(CH3)3) alone, in one dose after a long exposure of the clean face": [1400000, 14000000, 13000000, 12000000, 12000000, 11000000, 11000000], "still_changing_in_the_last_cycle": "150 °C", "where_the_layer_swings_from_cycle_to_cycle_so_that_the_last_ones'_mean_is_given": "125 °C", "C left in broken ligands by its first dose": [11, 9.0, 7.5, 5.0, 5.5, 5.7, 5.9]}, "r²SCAN+rVV10": {"outcomes": {"50 to 75 °C": "no growth of NiAl, with solid Al2O3 favoured", "100 °C": "no growth of NiAl, with solid Al2O3 favoured; the co-reactant by itself, from the clean face, goes on depositing its own metal", "125 to 450 °C": "the cycles deposit an excess of the co-reactant's metal, with solid Al2O3 favoured; the co-reactant by itself, from the clean face, goes on depositing its own metal", "475 to 650 °C": "the cycles deposit an excess of the co-reactant's metal, off the film's composition, with solid Al2O3 favoured; the co-reactant by itself, from the clean face, goes on depositing its own metal"}, "°C": [100, 150, 200, 250, 300, 350, 400], "Ni in a cycle": [0, 0.01, 0, 0.015, 0, 0, 0.012], "Al in a cycle": [0.19, 15, 500, 8900, 95000, 690000, 3800000], "Ni from the precursor alone, with no sink for its carbon": [0, 0, 0, 0, 0, 0, 0], "Ni from the precursor alone, if its residues can form solids, and its carbon graphite, with no barrier": [0, 0, 0, 0, 0.027, 0, 0], "atoms from AlH3(N(CH3)3) alone, in one dose after a long exposure of the clean face": [0.6, 18, 510, 8900, 95000, 690000, 11000000], "still_changing_in_the_last_cycle": "100 and 275 °C", "C left in broken ligands by its first dose": [9.8, 11, 9.9, 7.3, 7.7, 7.6, 7.4], "at_100_°C_where_the_cycles_give_no_growth": {"left_on_each_nm2": {"Al*": 13, "O*": 4.7, "Al(N(CH3)3)*": 3.4, "CH3CCCCH3*": 2.3}, "most_limiting_step": "The face is still slowly filling with O, of which the doses remove less than they bring."}}, "optB88-vdW": {"outcomes": {"50 °C": "the cycles deposit an excess of the co-reactant's metal, with solid Al2O3 favoured; the co-reactant by itself, from the clean face, goes on depositing its own metal", "75 to 500 °C": "the cycles deposit an excess of the co-reactant's metal, off the film's composition, with solid Al2O3 favoured; the co-reactant by itself, from the clean face, goes on depositing its own metal", "525 to 650 °C": "the cycles deposit an excess of the co-reactant's metal, off the film's composition, with solid Al2O3 favoured; a dose converts or removes nearly all of the main solid within reach, so the amounts may depend on that assumed depth; the co-reactant by itself, from the clean face, goes on depositing its own metal"}, "°C": [100, 150, 200, 250, 300, 350, 400], "Ni in a cycle": [1.3, 0.8, 0.79, 1.3, 1.3, 1.4, 1.6], "Al in a cycle": [320000, 2100000, 7800000, 12000000, 12000000, 11000000, 11000000], "Ni from the precursor alone, with no sink for its carbon": [0, 0.011, 0, 0, 0, 0, 0], "Ni from the precursor alone, if its residues can form solids, and its carbon graphite, with no barrier": [0, 0.017, 0, 0, 0, 0.0084, 0], "atoms from AlH3(N(CH3)3) alone, in one dose after a long exposure of the clean face": [1000000, 8300000, 13000000, 12000000, 12000000, 11000000, 11000000], "still_changing_in_the_last_cycle": "100 to 150, 225 and 300 to 375 °C", "where_the_layer_swings_from_cycle_to_cycle_so_that_the_last_ones'_mean_is_given": "400 °C", "C left in broken ligands by its first dose": [9.8, 9.5, 7.4, 5.0, 6.0, 6.9, 7.1]}, "RPBE": {"outcomes": {"50 to 650 °C": "the cycles deposit an excess of the co-reactant's metal; the co-reactant by itself, from the clean face, goes on depositing its own metal"}, "°C": [100, 150, 200, 250, 300, 350, 400], "Ni in a cycle": [0, 0, 0, 0, 0, 0, 0], "Al in a cycle": [460000, 3700000, 12000000, 12000000, 12000000, 11000000, 11000000], "Ni from the precursor alone, with no sink for its carbon": [0, 0, 0, 0, 0, 0, 0], "Ni from the precursor alone, if its residues can form solids, and its carbon graphite, with no barrier": [0, 0, 0, 0, 0, 0, 0], "atoms from AlH3(N(CH3)3) alone, in one dose after a long exposure of the clean face": [460000, 3700000, 12000000, 12000000, 12000000, 11000000, 11000000], "C left in broken ligands by its first dose": [0, 0, 0, 0, 0, 0, 0]}, "rev-vdW-DF2, if every adsorbate crowds every other": {"50 to 300 °C": "the cycles deposit an excess of the co-reactant's metal, with solid Al2O3 favoured; the co-reactant by itself, from the clean face, goes on depositing its own metal", "325 to 650 °C": "the cycles deposit an excess of the co-reactant's metal; the co-reactant by itself, from the clean face, goes on depositing its own metal"}}, "one_simulated_cycle": {"about": "The mean of the last 26 of the 100 cycles, which swing, of rev-vdW-DF2's simulation at 125 °C, on each nm². Only the largest amounts are given.", "doses": [{"dose": "Ni(acac)2", "gases_given_off_less_taken_up": {"Ni(acac)2(g)": -0.45, "N(CH3)3(g)": 0.27, "H2(g)": 0.016}, "left_after_its_purge": {"Al*": 13, "O*": 4.8, "Al(N(CH3)3)*": 2.1, "CH3CCCCH3*": 1.6, "Al(acac)*": 0.91}, "change_in_solids": {"Al(s)": -1.9, "NiAl3(s)": 0.43}}, {"dose": "AlH3(N(CH3)3)", "gases_given_off_less_taken_up": {"H2(g)": 7300000, "AlH3(N(CH3)3)(g)": -4800000, "N(CH3)3(g)": 4800000, "AlH2(acac)(g)": 0.91}, "left_after_its_purge": {"Al*": 13, "O*": 4.8, "Al(N(CH3)3)*": 2.4, "CH3CCCCH3*": 1.6}, "change_in_solids": {"Al(s)": 4800000}}]}, "simulated_window_up_to_400_°C": {"rev-vdW-DF2": "none", "r²SCAN+rVV10": "none", "optB88-vdW": "none", "RPBE": "none", "agreement": "No functional has one.", "rev-vdW-DF2, if every adsorbate crowds every other": "none"}}